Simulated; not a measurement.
{"formula": "C16H8BrClF3NO", "space_group": "P-1", "property": "orbital make-up of the electronic states", "method": {"name": "r²SCAN+rVV10, with Löwdin's projections of the states", "program": "our DFT code", "known_error": "In our tests on 61 crystals, our DFT code and VASP agreed within 0.05 eV on a centre and 1 point on a share nine times in ten, but another choice of orbitals often changes a share by 10 to 60% of itself, and typically moves a centre by 0.1 eV, or by 0.3 for an early metal's d and 0.7 for a metal's p."}, "notes": ["Our DFT code projects the states on free atoms' orbitals, made orthogonal by Löwdin's method, and our own script averages over energy, so counts and shares are approximate.", "A shell's centre is the mean energy of the middle 80% of its filled states, over all its element's atoms, and its marks are the means around their 10% and 90% points. Its count includes its share of the bonds, so a formally empty shell has one too.", "Energies are from the valence-band top, and states are counted down to −12 eV. A shell may have gaps between its marks, so its centre is a mean and needn't be a level. Weight in a distant band can pull a mark far out, and the centre too.", "The shares of the highest filled and the lowest empty state are means over any states that are degenerate with them. Those within 0.3 eV can differ, since a flatter band nearby can outweigh that state.", "The rest of the states lies in shells that aren't named, such as most elements' outer s, or in no orbital, as between the atoms.", "These states are calculated without spin–orbit coupling, which would split Br 4p.", "The remaining notes are on the crystal's structure and ground state.", "In a crystal of molecules, the gap in r²SCAN+rVV10 was typically 35 to 45% narrower than by G₀W₀ in our tests."], "structure": {"cell": {"a": 7.334, "b": 8.713, "c": 11.655, "alpha": 80.77, "beta": 82.05, "gamma": 72.93}, "sites": [["C", "2i", 0.0326, 0.119, 0.2229], ["C", "2i", 0.0685, 0.7252, 0.8336], ["C", "2i", 0.0787, 0.9838, 0.1627], ["C", "2i", 0.0819, 0.1005, 0.337], ["C", "2i", 0.1633, 0.8313, 0.2172], ["C", "2i", 0.1685, 0.9477, 0.3913], ["C", "2i", 0.2021, 0.465, 0.8502], ["C", "2i", 0.205, 0.8133, 0.3324], ["C", "2i", 0.208, 0.5279, 0.9499], ["C", "2i", 0.2615, 0.3079, 0.8102], ["C", "2i", 0.2666, 0.2956, 0.6912], ["C", "2i", 0.2777, 0.647, 0.3952], ["C", "2i", 0.314, 0.1656, 0.8882], ["C", "2i", 0.3269, 0.146, 0.6508], ["C", "2i", 0.3739, 0.0156, 0.8484], ["C", "2i", 0.3815, 0.0072, 0.7298], ["H", "2i", 0.0442, 0.9992, 0.0737], ["H", "2i", 0.0508, 0.2053, 0.383], ["H", "2i", 0.1943, 0.7272, 0.1705], ["H", "2i", 0.2062, 0.9322, 0.4798], ["H", "2i", 0.2255, 0.4039, 0.6299], ["H", "2i", 0.3045, 0.1715, 0.9809], ["H", "2i", 0.3341, 0.1375, 0.5585], ["H", "2i", 0.4105, 0.9058, 0.9091], ["O", "2i", 0.1134, 0.5951, 0.7747], ["N", "2i", 0.1243, 0.6906, 0.9388], ["Br", "2i", 0.3148, 0.4209, 0.0872], ["Cl", "2i", 0.4583, 0.8195, 0.6793], ["F", "2i", 0.1332, 0.577, 0.4321], ["F", "2i", 0.3603, 0.6469, 0.4912], ["F", "2i", 0.4056, 0.5459, 0.3274]], "relaxed_in": "r²SCAN+rVV10", "starting_structure": "a measured one from the Crystallography Open Database"}, "values": {"filled_shells": {"C 2p": {"electrons_per_atom": 2.6, "centre_eV": -5.58, "lower_mark_eV": -10.4, "upper_mark_eV": -1.6}, "H 1s": {"electrons_per_atom": 0.7, "centre_eV": -6.37, "lower_mark_eV": -10.4, "upper_mark_eV": -3.8}, "O 2p": {"electrons_per_atom": 4.2, "centre_eV": -6.39, "lower_mark_eV": -10.5, "upper_mark_eV": -3.1}, "N 2p": {"electrons_per_atom": 3.6, "centre_eV": -4.36, "lower_mark_eV": -10.1, "upper_mark_eV": -2.2}, "Br 4p": {"electrons_per_atom": 5.0, "centre_eV": -3.19, "lower_mark_eV": -6.5, "upper_mark_eV": -1.9}, "Cl 3p": {"electrons_per_atom": 5.1, "centre_eV": -3.78, "lower_mark_eV": -7.1, "upper_mark_eV": -2.0}, "F 2p": {"electrons_per_atom": 5.1, "centre_eV": -6.55, "lower_mark_eV": -10.0, "upper_mark_eV": -4.7}}, "shares_within_0.3_eV_of_the_valence_band_top_percent": {"C 2p": 82, "Br 4p": 8, "Cl 3p": 5, "N 2p": 3, "O 2p": 1, "the rest": 1}, "shares_within_0.3_eV_of_the_conduction_band_bottom_percent": {"C 2p": 80, "O 2p": 7, "N 2p": 6, "F 2p": 1, "Cl 3p": 1, "the rest": 4}, "shares_of_the_highest_filled_state_percent": {"C 2p": 81, "Br 4p": 8, "Cl 3p": 7, "N 2p": 2, "O 2p": 1, "the rest": 1}, "shares_of_the_lowest_empty_state_percent": {"C 2p": 80, "O 2p": 7, "N 2p": 6, "F 2p": 2, "Cl 3p": 2, "the rest": 4}}, "ground_state": {"method": "r²SCAN+rVV10", "program": "our DFT code", "energy_above_hull_meV_per_atom": 292, "magnetic_order": "none"}, "notes_on_the_results": {"notes": ["What a shell has below the lowest energy that is counted, as in the 2s bands of N, O and F, is left out, so its count can be short. That limit may run through a band here, so the marks and centres of C 2p, H 1s, O 2p, N 2p and F 2p may depend on it."]}, "run_times": {"this_property": ["Our DFT code, r²SCAN+rVV10 single point with density of states (62 atoms, 36 k-points, 280-point k-mesh for the density of states): 3.5 min on 16 vCPUs (Intel Xeon)."]}}